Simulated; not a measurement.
{"formula": "MnSiF6·6H2O", "space_group": "P-3", "property": "Bader charges", "method": {"name": "r²SCAN+U+rVV10 (U = 1.7 eV on Mn), with Bader's analysis of the density", "program": "our DFT code", "known_error": "In our tests on over 100 crystals, our DFT code's and VASP's mean charges of an element differed by 0.01 e in the median, and by about 0.3 e at most, in perchlorates, where our DFT code's match a calculation with all the electrons."}, "notes": ["A Bader charge is not an oxidation state: in a salt it's usually smaller, and in an alloy it also counts how the atoms share the space.", "Our own script averages the atoms' charges, and gives any maximum of the density on a bond between two like atoms of a non-metal or metalloid to those atoms.", "The remaining notes are on the crystal's structure and ground state.", "In our tests on oxides of divalent Mn or Ni, the gap in r²SCAN with a U was mostly too narrow, by up to 1.8 eV.", "r²SCAN+U+rVV10 can choose the wrong magnetic order, or give one to a crystal that really has none."], "caution": "The crystal's structure or ground state is in some doubt; see the notes after the results.", "structure": {"cell": {"a": 9.467, "c": 9.732}, "sites": [["Mn", "1a", 0, 0, 0], ["Mn", "2d", "1/3", "2/3", 0.3153], ["H", "6g", 0.0224, 0.1919, 0.7751], ["H", "6g", 0.0166, 0.5201, 0.2104], ["H", "6g", 0.1363, 0.6185, 0.0904], ["H", "6g", 0.1375, 0.3116, 0.8881], ["H", "6g", 0.1988, 0.8442, 0.4372], ["H", "6g", 0.1665, 0.4817, 0.5449], ["Si", "1b", 0, 0, 0.5], ["Si", "2d", "1/3", "2/3", 0.8183], ["O", "6g", 0.0397, 0.2063, 0.8737], ["O", "6g", 0.1274, 0.5643, 0.1771], ["O", "6g", 0.1703, 0.4631, 0.4471], ["F", "6g", 0.0266, 0.8684, 0.3998], ["F", "6g", 0.1741, 0.5381, 0.7175], ["F", "6g", 0.2052, 0.6982, 0.918]], "relaxed_in": "r²SCAN+U+rVV10 (U = 1.7 eV on Mn)", "starting_structure": "a measured one from the Crystallography Open Database"}, "values": {"mean_charges_e": {"Mn": 1.63, "H": 0.64, "Si": 3.41, "O": -1.26, "F": -0.86}, "mean_basin_volumes_Å3": {"Mn": 10.2, "H": 1.8, "Si": 2.3, "O": 19.4, "F": 14.7}}, "ground_state": {"method": "r²SCAN+U+rVV10", "program": "our DFT code", "energy_above_hull_meV_per_atom": 0, "magnetic_order": "ferromagnetic", "kind_of_order_is_decided_in_this_method": false}, "notes_on_the_results": {"notes": ["The basins leave out 5% of the cell, where the density is under 0.001 electrons per bohr³.", "The remaining notes are on the crystal's structure and ground state.", "Its volume ends 5% smaller than in the measured structure from which it began. The calculation leaves out thermal and zero-point expansion.", "The magnetic order is undecided, since the lowest states are too close to rank with confidence.", "The gap depends on the order: in r²SCAN+U+rVV10 and on the same k-points, another state, with a net moment of 1.7 μB per formula unit, has a gap that is 0.05 eV wider."]}, "run_times": {"this_property": ["Our DFT code, r²SCAN+U+rVV10 single point with Bader charges (78 atoms, 4×4×4 k-mesh, spin-polarised): 1.9 min on 16 vCPUs (Intel Xeon)."]}}